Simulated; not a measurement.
{"formula": "LiCo5S8", "space_group": "F-43m", "property": "lattice thermal conductivity", "of": {"temperature_K": 600}, "method": {"name": "the phonons' Boltzmann equation with three-phonon, four-phonon and isotope scattering but none by electrons or spins, and wave-like tunnelling between branches, on forces from r²SCAN", "program": "The DFT code, phono3py 4.13 and FourPhonon 1.3, with our own scripts for the force constants", "known_error": "In our test on six metals, against the lattice's part in published calculations that have the electrons' scattering, three came within 15% and three were about 2 to 4 times too high, and four carbides and nitrides that we checked for their high values were 4 to 9 times too high."}, "notes": ["The crystal is taken as perfectly ordered, and any mixing of its elements on one kind of site, as in a solid solution, would usually lower the conductivity, and greatly if their masses differ widely.", "The conductivity is a mean over directions, for the perfect lattice as it is at 0 K, whether or not that survives to this temperature.", "The force constants were fitted to the forces in 56 randomly displaced supercells, without the long-range forces of Born charges, which need a gap.", "The forces are those of the ferromagnetic state that was calculated, at 0 K. Heat that the spins carry is left out, and so is their scattering of phonons. That scattering would lower the lattice's part, above all where the spins are disordered.", "In r²SCAN the crystal has no gap, or one of under 0.1 eV. Heat that electrons carry, which is most of a good metal's, is left out, and so is their scattering of phonons. In our test, InAs, InSb and black phosphorus, whose calculated gaps are under 0.1 eV, came within 13% of their measured conductivities. Cu, TiC and θ-TaN came within 15% of the lattice's part in published calculations that have that scattering, but W was 4 times as high. Al was about 2 to 3.5 times as high as published even without it. TiN, HfN, TaC and NbC, which were checked for their high values, were 4 to 9 times as high as published lattice parts.", "The strongest bonds set the cubic forces' share, which says little of a loosely held atom.", "The carriers' medians are weighted by the heat that each mode carries, and that of the free path needn't be the product of the other two. These medians follow whichever modes still carry the heat, so more scattering can raise them.", "Branches are counted from the lowest at each wavevector.", "The phonons' mesh has 729 wavevectors, and a listed mode's share of the heat is that of all its equivalent wavevectors together. The modes nearest Γ also stand for the longer waves that the mesh misses, so their shares, and those of the lowest frequencies, depend on the mesh.", "Tunnelling between branches is in the conductivity, and is left out of the shares of the heat and of the medians.", "An element's sites are numbered in the order in which the structure lists them.", "The heat capacity and the diffusivity too are the vibrations' alone.", "The supercells' electrons are smeared by 0.2 eV, which weakens any anomaly that comes from the Fermi surface.", "Wavevectors q are in the reciprocal axes of the conventional cell.", "The remaining notes are on the crystal's structure and ground state.", "Without a U, r²SCAN can turn an insulating sulfide or selenide with moments into a metal, as r²SCAN did GaV₄S₈ in our tests, though most such metals had no gap in HSE06 either.", "r²SCAN can give a metal moments that are too large, or that the real one lacks, and can choose the wrong order."], "caution": "Some of these results are doubtful; see the notes after them.", "structure": {"cell": {"a": 9.505}, "sites": [["Li", "4a", 0, 0, 0], ["Co", "4c", 0.25, 0.25, 0.25], ["Co", "16e", 0.627, 0.627, 0.627], ["S", "16e", 0.3861, 0.3861, 0.3861], ["S", "16e", 0.8597, 0.8597, 0.8597]], "relaxed_in": "r²SCAN", "starting_structure": "a calculated one from the Alexandria database"}, "values": {"conductivity_W_per_m_K": 8.7, "isotopically_pure_conductivity_W_per_m_K": 8.8, "conductivity_in_100_nm_grains_W_per_m_K": 5.0, "frequency_below_which_heat_is_carried_in_100_nm_grains_cm-1": {"50%": 76, "90%": 160}, "percent_of_heat_by_the_lowest_three_branches_in_100_nm_grains": 81, "lattice_thermal_diffusivity_mm2_per_s": 3.4, "isochoric_heat_capacity_MJ_per_m3_K": 2.59, "heat_carriers": {"median_free_path_nm": 72, "median_speed_km_per_s": 3.1, "median_lifetime_ps": 16, "percent_of_heat_capacity_that_carries_half_the_heat": 0.75}, "frequency_below_which_heat_is_carried_cm-1": {"50%": 63, "90%": 126}, "percent_of_heat_by_frequency_cm-1": {"0 to 40": 20, "40 to 60": 26, "60 to 80": 24, "80 to 100": 13, "100 to 120": 6, "120 to 140": 4, "140 to 160": 2, "160 to 180": 1, "over 180": 5}, "percent_of_heat_by_branch": {"1": 28, "2": 34, "3": 27, "4": 2, "5": 2, "6": 1, "7 to 42": 6}, "modes_that_carry_the_most_heat": [{"branch": 3, "at": "q = (1/9, 1/9, 1/9)", "equivalent_wavevectors": 8, "frequency_cm-1": 40, "speed_km_per_s": 5.9, "lifetime_ps": 37, "percent_of_heat": 5.8}, {"branch": 1, "at": "q = (1/9, 1/9, 1/9)", "equivalent_wavevectors": 8, "frequency_cm-1": 21, "speed_km_per_s": 3.0, "lifetime_ps": 140, "percent_of_heat": 5.8}, {"branch": 2, "at": "q = (1/9, 1/9, 1/9)", "equivalent_wavevectors": 8, "frequency_cm-1": 21, "speed_km_per_s": 3.0, "lifetime_ps": 140, "percent_of_heat": 5.8}, {"branch": 3, "at": "q = (1/3, 1/9, 1/9)", "equivalent_wavevectors": 24, "frequency_cm-1": 75, "speed_km_per_s": 5.3, "lifetime_ps": 17, "percent_of_heat": 4.5}, {"branch": 3, "at": "q = (2/9, 2/9, 0)", "equivalent_wavevectors": 12, "frequency_cm-1": 64, "speed_km_per_s": 5.4, "lifetime_ps": 23, "percent_of_heat": 3.6}, {"branch": 3, "at": "q = (2/9, 0, 0)", "equivalent_wavevectors": 6, "frequency_cm-1": 46, "speed_km_per_s": 5.8, "lifetime_ps": 31, "percent_of_heat": 3.3}, {"branch": 1, "at": "q = (1/3, 1/9, 1/9)", "equivalent_wavevectors": 24, "frequency_cm-1": 40, "speed_km_per_s": 3.0, "lifetime_ps": 38, "percent_of_heat": 3.2}, {"branch": 2, "at": "q = (1/3, 1/9, 1/9)", "equivalent_wavevectors": 24, "frequency_cm-1": 41, "speed_km_per_s": 3.2, "lifetime_ps": 28, "percent_of_heat": 2.9}], "heat_capacity_weighted_anharmonic_linewidth_percent_of_frequency": 2.9, "that_linewidth_without_four_phonon_scattering_percent": 0.7, "cubic_forces_at_classical_thermal_displacements_percent_of_harmonic": 23, "four_phonon_percent_of_heat_carrying_phonons_scattering": 8, "tunnelling_percent_of_conductivity": 3}, "ground_state": {"method": "r²SCAN", "program": "dft", "energy_above_hull_meV_per_atom": 25, "magnetic_order": "ferromagnetic"}, "notes_on_the_results": {"notes": ["Its phonons live so long that scattering by electrons, which is left out, may well dominate. So the conductivity may be several times too high, and fall too fast with temperature.", "The conductivity would be 9% higher without four-phonon scattering, and unchanged in the relaxation-time approximation.", "Our own correction for the longest sound waves, which phono3py's mesh samples poorly, gives 13% of the conductivity.", "The grains' walls are taken to scatter every phonon. The conductivity in grains includes 0.24 W/(m K) of tunnelling, which was calculated again with the walls' scattering added to the modes' widths.", "By the fitted force constants, the lowest optical mode at Γ is 154 cm⁻¹, with 62% of its kinetic energy on Co (62% on Co2) and 38% on S (27% on S2 and 12% on S1); and the lowest mode of the waves that double the cell, at L, is 77 cm⁻¹, moving the atoms mostly across the wavevector, with 51% of its kinetic energy on Co (46% on Co2) and 48% on S (27% on S2 and 21% on S1). A mode can be low because its atoms are heavy, so these shares needn't show which atom is held most loosely.", "A separate calculation of its harmonic spectrum, by frozen waves, found no imaginary mode at its own wavevectors.", "The remaining notes are on the crystal's structure and ground state.", "The Co ions lie on a symmetry axis and, by a rough count from the net moment, may have their d level partly filled. Uniform strains that split it led to no clearly lower state, but no run started from a Jahn–Teller distortion that alternates from ion to ion. So r²SCAN could have missed a gap that needs such a distortion, or an order of the orbitals or charges.", "The ground state's Fermi level lies about 0.3 eV below a gap of about 0.4 eV, with 1 hole between them for every 14 atoms."]}, "run_times": {"this_property": ["Drawing of randomly displaced supercells: 1 s on 4 vCPUs (Intel Xeon).", "r²SCAN single point, 60 runs (spin-polarised): from 28 s (42 atoms, 36 k-points) to 4.3 min (70 atoms, 24 k-points) on 16 vCPUs, summing to 73 min.", "phono3py and FourPhonon, phonon Boltzmann transport with three-phonon scattering and randomly sampled four-phonon processes, after a fit of force constants to given forces (14 atoms, 729 three-phonon q-points): 1.8 min on 16 vCPUs (AMD EPYC).", "Together these used 20 vCPU-hours."]}}